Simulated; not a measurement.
{"formula": "YPd3Sn2", "space_group": "P6_3/mmc", "property": "electric field gradients and quadrupole couplings", "method": {"name": "r²SCAN", "program": "dft", "known_error": "In our tests on 74 crystals, 83 quadrupole couplings of various elements lay typically 10% from the measured ones, and within 25% four times in five, though small ones can be far off."}, "notes": ["Spin–orbit coupling is left out, which can move the gradients at and beside Sn. In our tests it moved some heavy elements' by next to nothing, and Bi's in Bi₂Se₃ by over half."], "caution": "Some of these results are doubtful; see the notes after them.", "values": {"sites": null}, "structure": {"cell": {"a": 4.594, "c": 12.68}, "sites": [["Y", "2b", 0, 0, 0.25], ["Pd", "2a", 0, 0, 0], ["Pd", "4f", "1/3", "2/3", 0.1302], ["Sn", "4f", "1/3", "2/3", 0.5896]], "relaxed_in": "r²SCAN", "starting_structure": "a guess, made by putting other elements into another crystal's structure, and relaxing or resizing it with learned potentials"}, "ground_state": {"method": "r²SCAN", "program": "dft", "energy_above_hull_meV_per_atom": 22, "magnetic_order": "none"}, "notes_on_the_results": {"notes": ["The gradients are for atoms at rest. Vzz is the tensor's principal value of largest size, in 10²¹ V/m², and η its asymmetry. C_Q is the size of eQVzz/h, for ¹⁰⁵Pd, which has spin 5/2 and Q = +660 mb (Stone, IAEA, INDC(NDS)-0833, 2021). A site's number counts its element's sites in the structure's order. None is given as a value, since a gradient at Pd didn't settle.", "The gradient at Pd1 didn't settle, since its Vzz of about +1.23 changes by 0.60 on a coarser mesh of k-points.", "The gradient at Pd2 didn't settle, since its Vzz of about −0.06 changes by 0.35 on a coarser mesh of k-points.", "Vzz at other sites: Y −2.16, Sn +8.55.", "At another element's site that isn't called unsure, a coarser mesh of k-points may change the gradient by up to a quarter, or by 0.04 × 10²¹ V/m² where it is small."]}, "run_times": {"this_property": ["r²SCAN single point with electric field gradients (12 atoms, 980 k-points): 11 s on 16 vCPUs (AMD EPYC).", "r²SCAN single point with electric field gradients (12 atoms, 484 k-points): 21 s on 4 vCPUs (AMD EPYC).", "Together these used 4.3 vCPU-minutes."]}}